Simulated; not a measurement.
{"title": "Si₂Cl₆(g) → Si₂Cl₅* + Cl*, at an adatom and the nearest rest atom (bare Ge and bare Ge) on Ge(111)-2×2 with adatoms", "sort": "dissociative adsorption", "process": "epitaxy on Ge from the vapour, or its doping, pretreatment or contamination", "equation": "Si₂Cl₆(g) → Si₂Cl₅* + Cl*", "surface": "Ge(111)-2×2 with adatoms: one adatom over a second-layer atom (the T4 site) and one rest atom in each 2×2 unit, as a model of the clean face's larger reconstruction. It is clean. The site is an adatom and the nearest rest atom (Ge and Ge), which are bare. In the equation, * marks a group on the surface.", "molecules": ["hexachlorodisilane"], "series": [{"series": "dissociative adsorption, as the reaction changes (crystal: Ge; face: (111)-2×2 with adatoms; cover of the other sites: none; at an adatom and the nearest rest atom (bare Ge and bare Ge))", "what_changes": "the reaction", "here": "Si₂Cl₆(g) → Si₂Cl₅* + Cl*"}, {"series": "dissociative adsorption, as the crystal changes (reaction: Si₂Cl₆(g) → Si₂Cl₅* + Cl*; face: (111)-2×2 with adatoms; cover of the other sites: none; site: an adatom and the nearest rest atom)", "what_changes": "the crystal", "here": "Ge, at an adatom and the nearest rest atom (bare Ge and bare Ge)"}], "method": {"slab": "The slab has 8 atomic layers, and was built at the bulk's r²SCAN+rVV10 lattice constants. Its lowest two layers are held, as is the underside's ending of H. The top's reconstruction and cover were chosen, and weren't tested against others. For this record DFT relaxed all but the 36 held atoms of the slab's 111 (Ge₉₉H₁₂), in a periodic cell of 13.86 by 13.86 Å at 60° (1.66 nm²) that is 32.5 Å high.", "dft": "Plane-wave PAW DFT in our DFT code, with a cutoff of 510 eV (around which the plane waves fade out), a 2×2 mesh of k-points shifted from Γ by 0.5 and 0.5 of a step, Gaussian smearing of 0.02 eV and a dipole correction. Each gas is one molecule in a box, at the same cutoff. Structures were converged on r²SCAN+rVV10's own forces, to 0.03 eV/Å unless a doubt says otherwise, by our optimiser, in which a learned potential only chooses the next point. Each energy is then a single point with a search for lower electronic states, magnetic ones included. The values in HSE06-D3(BJ), rev-vdW-DF2 and RPBE are such single points on r²SCAN+rVV10's structures, and not those methods' own minima or saddles. RPBE has no dispersion term, so can put a state that dispersion binds, as it does a large adsorbed molecule, far too high.", "search": "Paths were searched with the potential PET-MAD (PET-MAD-S 1.6, learned from r²SCAN without spin), with D3(BJ) added. From 4 choices of reacting atoms it relaxed 112 poses with the bonds half made, tried to climb from 17 of them to saddles, and drove the bonds from 10 other starts, and found 10 paths, repeats included. The choices were of these sorts: Si₂Cl₅ goes to the Ge adatom and Cl to the Ge rest atom; Si₂Cl₅ goes to the Ge rest atom and Cl to the Ge adatom. 3 of the lowest paths were then tried in DFT. The record gives one that runs downhill from the gas if there is one, and otherwise the lowest, preferring those without side reactions. Each saddle has a negative curvature in DFT, and was followed down on both sides. A lower path, or another reaction altogether, may exist. Any barrier between the gas and the path's start wasn't searched for in DFT.", "zero_point_terms": "They are harmonic, from the vibrations of 19 atoms at and around the reacting bonds, with all the others held. Each is for r²SCAN+rVV10's own states, and needn't suit a method whose value is between others.", "warnings": "The optimiser's points go through the program's interface for dynamics, which can warn of a trajectory's energy whenever the search jumps to an unrelated structure. A real change of electronic state at a given structure shows against its single point, and is then listed as a doubt."}, "known_errors": ["This sort of step missed our check against measurements. Against 3 measured activation energies of hydrides' and HCl's sticking on Si(001) and Ge(001), with zero-point terms added and the lowest of our mechanisms for each, r²SCAN+rVV10 was off by 0.33 eV on average (98% of their mean size), and too low in each. On the same structures the error was 0.26 eV (77%) in HSE06-D3(BJ), 0.21 eV (62%) in rev-vdW-DF2, 0.19 eV (57%) in RPBE. An apparent activation energy of sticking is only a rough measure of the saddle's energy from the gas.", "In 94 random steps of this kind, a second search with two to four times the tries found a path more than 0.1 eV lower, or one with no barrier, in 6, where barriers averaged 1.0 eV. Six slower ones hadn't ended, and neither search can find a mechanism that wasn't among its routes.", "On our structures, mostly of non-metals, VASP's single points repeated 133 of r²SCAN+rVV10's barriers to 0.008 eV on average (1% of their mean size), and 159 reaction energies to 0.012 eV (1%). A finer k-mesh moved such values by under 0.01 eV on average (under 1%), and by 0.17 eV at most.", "Energies are electronic ones, extrapolated to no smearing, with no zero-point, thermal or entropy terms and no spin–orbit coupling. They hold for this slab and coverage, and the slab's size wasn't varied for this case."], "doubts": ["Some of these results are doubtful; see the notes after them."], "reacting_bonds": {"site_and_mechanism": "Si₂Cl₅ goes to the Ge adatom and Cl to the Ge rest atom", "bonds_to_form": ["Si113–Ge110", "Cl114–Ge3"], "bonds_to_break": ["Si113–Cl114"], "bonds_free_to_break_or_stay": ["Ge110–Ge4"]}, "outcome": "One saddle was found on the path.", "values": [{"quantity": "barrier", "definition": "The energy of the saddle less that of the path's start.", "eV": null}, {"quantity": "saddle's energy from the gas", "definition": "The energy of the saddle less that of the reactants apart. It's negative where the saddle lies below the gas's level.", "eV": null}, {"quantity": "reverse barrier", "definition": "The energy of the saddle less that of the path's end.", "eV": null}, {"quantity": "largest rise", "definition": "Each method's own largest rise from one state to a later one, between the reactants and the products, among the states that it calculated. In r²SCAN+rVV10 it's from the path's start to the saddle.", "eV": null}, {"quantity": "adsorption energy", "definition": "The energy of the path's start less that of the reactants apart. It's negative where the gas binds, before it reacts. Only places near the reacting sites were searched.", "eV": {"r²SCAN+rVV10": -0.51, "HSE06-D3(BJ)": -0.73, "rev-vdW-DF2": -0.47, "RPBE": 0.27}, "agreement": "The slab's 3 methods with dispersion agree on the sign, and span 0.26 eV, or 51% of r²SCAN+rVV10's value. RPBE, without dispersion, has the opposite sign to r²SCAN+rVV10.", "zero_point_term_to_add_eV": {"r²SCAN+rVV10": 0.01}}, {"quantity": "reaction energy", "definition": "The energy of the path's end less that of the reactants apart. It's negative where the step releases energy. The product is the minimum in which this path ends, and may not be the lowest.", "eV": {"r²SCAN+rVV10": -1.04, "HSE06-D3(BJ)": -1.37, "rev-vdW-DF2": -0.8, "RPBE": -0.18}, "agreement": "The slab's 3 methods with dispersion agree on the sign, and span 0.57 eV, or 55% of r²SCAN+rVV10's value. RPBE, without dispersion, has the same sign as r²SCAN+rVV10.", "zero_point_term_to_add_eV": {"r²SCAN+rVV10": 0.02}}, {"quantity": "reaction energy to the lowest product found", "definition": "The same equation's energy, to the lowest product of a separate search over sites and conformers, which a learned potential proposed and DFT relaxed. No path to that product was calculated. This case's series take this value. Its route or site, before it relaxed: Si₂Cl₅ goes to the Ge rest atom and Cl to the Ge adatom. In it Ge3 is bonded to Si113, Ge17, Ge15 and Ge14; Ge4 is bonded to Ge16, Ge13, Ge18 and Ge110; Ge110 is bonded to Cl114, Ge6, Ge2, Ge4 and Ge16; Si113 is bonded to Cl115, Cl116, Si112 and Ge3; Cl114 is bonded to Ge110. It's the lower of the two in r²SCAN+rVV10, but in RPBE the product of the plain reaction energy lies lower.", "eV": {"r²SCAN+rVV10": -1.36, "HSE06-D3(BJ)": -1.79, "rev-vdW-DF2": -1.12, "RPBE": -0.02}, "agreement": "The slab's 3 methods with dispersion agree on the sign, and span 0.67 eV, or 49% of r²SCAN+rVV10's value."}], "notes": ["No rate is given, since the barrier or the vibrations that were calculated don't support one."], "states": {"about": "All of these are r²SCAN+rVV10's, unless a key names another method. An atom's number is its place in the cell, and a bonded neighbour is any atom within about 1.3 times the sum of the covalent radii, which at a saddle can be a mere contact. Energies count from the surface before the step, with any arriving gas far away. An imaginary wavenumber is from DFT's curvature along a direction that the optimiser's model gave, so its size is a lower limit. Bader's charges are left out where their basins were doubtful, and on a slab with covalent bonds between like atoms, where their signs can mislead. Löwdin's are on another scale, and are too positive by the electrons that their orbitals miss, as their mean shows. A slab's gap and edges are those of the whole thin slab at its k-points, surface states and underside included, so they aren't the material's own. Those points omit Γ, so they can overstate even the slab's gap, and serve only to compare states. Where a molecule has no bound empty level, its LUMO is a state of its box. The dipole is the whole cell's, and is positive where its positive end is on top.", "in_order": [{"state": "the surface before the step", "is": "a minimum", "lengths_Å": {"Ge110–Ge4": 2.63}, "bonded_neighbours_Å": {"Ge3": "Ge14 2.48, Ge17 2.48, Ge15 2.48", "Ge4": "Ge16 2.49, Ge13 2.50, Ge18 2.50, Ge110 2.63", "Ge110": "Ge16 2.59, Ge2 2.62, Ge4 2.63, Ge6 2.63"}, "loewdin_charges_e": {"Ge3": -0.09, "Ge4": 0.03, "Ge110": 0.11, "mean of all atoms": 0.03}, "gap_eV": {"r²SCAN+rVV10": 0.6, "HSE06-D3(BJ)": 0.87}, "band_edges_from_the_vacuum_eV": {"r²SCAN+rVV10": {"highest_filled": -4.81, "lowest_empty": -4.21}, "HSE06-D3(BJ)": {"highest_filled": -4.88, "lowest_empty": -4.0}}, "dipole_e_Å": -0.27}, {"state": "the arriving gas", "is": "a molecule of Si₂Cl₆", "lengths_Å": {"Si113–Cl114": 2.03}, "bonded_neighbours_Å": {"Si113": "Cl114 2.03, Cl115 2.03, Cl116 2.03, Si112 2.33", "Cl114": "Si113 2.03"}, "loewdin_charges_e": {"Si113": 0.91, "Cl114": -0.2, "mean of all atoms": 0.08}, "homo_lumo_gap_eV": {"r²SCAN+rVV10": 6.07, "HSE06-D3(BJ)": 6.81}}, {"state": "the path's start", "is": "a minimum", "energy_eV": -0.51, "lengths_Å": {"Si113–Ge110": 4.79, "Cl114–Ge3": 3.65, "Si113–Cl114": 2.04, "Ge110–Ge4": 2.63}, "bonded_neighbours_Å": {"Ge3": "Ge14 2.48, Ge15 2.48, Ge17 2.49", "Ge4": "Ge16 2.50, Ge13 2.50, Ge18 2.50, Ge110 2.63", "Ge110": "Ge16 2.59, Ge2 2.62, Ge4 2.63, Ge6 2.63", "Si113": "Cl116 2.03, Cl114 2.04, Cl115 2.04, Si112 2.32", "Cl114": "Si113 2.04"}, "loewdin_charges_e": {"Ge3": -0.11, "Ge4": 0.03, "Ge110": 0.1, "Si113": 0.89, "Cl114": -0.18, "mean of all atoms": 0.03}, "gap_eV": {"r²SCAN+rVV10": 0.59, "HSE06-D3(BJ)": 0.87}, "dipole_e_Å": -0.25}, {"state": "the saddle", "is": "a saddle", "energy_eV": 0.62, "lengths_Å": {"Si113–Ge110": 2.79, "Cl114–Ge3": 2.76, "Si113–Cl114": 2.24, "Ge110–Ge4": 2.66}, "angles_deg": {"Cl114–Si113–Ge110": 76, "Ge4–Ge110–Si113": 152, "Si113–Cl114–Ge3": 164}, "imaginary_wavenumber_per_cm": 120, "bonded_neighbours_Å": {"Ge3": "Ge17 2.43, Ge14 2.43, Ge15 2.44, Cl114 2.76", "Ge4": "Ge16 2.49, Ge13 2.51, Ge18 2.51, Ge110 2.66", "Ge110": "Ge2 2.62, Ge6 2.62, Ge4 2.66, Ge16 2.77, Si113 2.79", "Si113": "Cl116 2.08, Cl115 2.08, Cl114 2.24, Si112 2.34, Ge110 2.79", "Cl114": "Si113 2.24, Ge3 2.76"}, "loewdin_charges_e": {"Ge3": 0.06, "Ge4": -0.01, "Ge110": 0.13, "Si113": 0.71, "Cl114": -0.2, "mean of all atoms": 0.03}, "gap_eV": {"r²SCAN+rVV10": 0.48, "HSE06-D3(BJ)": 0.68}, "dipole_e_Å": -0.84}, {"state": "the path's end", "is": "a minimum", "energy_eV": -1.04, "lengths_Å": {"Si113–Ge110": 2.4, "Cl114–Ge3": 2.2, "Si113–Cl114": 5.23, "Ge110–Ge4": 2.6}, "bonded_neighbours_Å": {"Ge3": "Cl114 2.20, Ge14 2.43, Ge15 2.43, Ge17 2.43", "Ge4": "Ge16 2.47, Ge13 2.52, Ge18 2.52, Ge110 2.60", "Ge110": "Si113 2.40, Ge6 2.58, Ge2 2.59, Ge4 2.60, Ge16 2.88", "Si113": "Cl116 2.05, Cl115 2.06, Si112 2.34, Ge110 2.40", "Cl114": "Ge3 2.20"}, "loewdin_charges_e": {"Ge3": 0.31, "Ge4": 0.01, "Ge110": 0.01, "Si113": 0.64, "Cl114": -0.27, "mean of all atoms": 0.03}, "gap_eV": {"r²SCAN+rVV10": 0.53, "HSE06-D3(BJ)": 0.8}, "dipole_e_Å": -0.58}]}, "structures": {"about": "Positions in Å of the reacting groups and the atoms that hold them, with the vacuum along +z. The slab is periodic in its plane, so two bonded atoms may be printed a cell apart. The minima and saddles are r²SCAN+rVV10's.", "the path's start": "Ge2 9.29 0.10 18.03; Ge3 5.76 2.00 18.75; Ge4 12.59 2.01 18.02; Ge6 9.29 3.92 18.02; Ge13 13.77 -0.13 17.49; Ge14 6.84 0.15 17.50; Ge15 3.62 2.01 17.50; Ge16 10.38 2.02 16.86; Ge17 6.84 3.86 17.51; Ge18 13.77 4.15 17.50; Ge110 10.39 2.01 19.45; Si112 7.29 7.00 23.24; Si113 8.51 5.16 22.54; Cl114 7.30 3.97 21.41; Cl115 10.09 5.79 21.42; Cl116 9.19 4.11 24.14; Cl117 8.42 8.15 24.49; Cl118 6.75 8.09 21.60; Cl119 5.62 6.38 24.22", "the saddle": "Ge2 9.33 0.13 18.09; Ge3 5.77 2.01 18.25; Ge4 12.50 2.01 18.16; Ge6 9.33 3.89 18.06; Ge13 13.70 -0.11 17.54; Ge14 6.93 0.03 17.46; Ge15 3.45 2.01 17.49; Ge16 10.38 2.01 16.86; Ge17 6.92 3.99 17.45; Ge18 13.71 4.12 17.54; Ge110 10.29 2.02 19.62; Si112 7.38 2.82 23.73; Si113 8.94 2.46 22.02; Cl114 7.31 2.08 20.53; Cl115 9.90 4.30 22.02; Cl116 10.07 0.91 22.82; Cl117 8.33 3.27 25.48; Cl118 6.16 4.38 23.23; Cl119 6.23 1.16 24.03", "the path's end": "Ge2 9.39 0.20 18.10; Ge3 5.76 2.00 18.12; Ge4 12.47 2.00 18.10; Ge6 9.40 3.82 18.11; Ge13 13.71 -0.11 17.54; Ge14 6.97 -0.01 17.47; Ge15 3.43 2.01 17.44; Ge16 10.39 2.01 16.77; Ge17 6.97 4.01 17.47; Ge18 13.72 4.12 17.54; Ge110 10.39 2.01 19.65; Si112 8.82 3.19 23.15; Si113 10.67 2.30 22.02; Cl114 5.74 1.98 20.31; Cl115 12.17 3.69 22.22; Cl116 11.23 0.55 22.93; Cl117 9.37 3.99 24.94; Cl118 8.02 4.66 21.98; Cl119 7.43 1.74 23.47"}, "notes_on_the_results": {"doubts": ["Another proposed path, which might be lower, came to nothing in DFT. The path has a hump, at which no saddle was found."]}, "run_times": ["relaxations with the learned potential PET-MAD and D3(BJ) (111 atoms): 57 s on 8 vCPUs (AMD EPYC).", "search for the step's paths with the learned potential PET-MAD and D3(BJ) (119 atoms): 1,988 s on 16 vCPUs (Intel Xeon).", "r²SCAN+rVV10 relaxation in our DFT code, with the learned potential PET-MAD choosing the steps, 7 runs (111 to 119 atoms): 125 to 1,587 s each on 16 vCPUs (AMD EPYC, Intel Xeon).", "r²SCAN+rVV10 single point in our DFT code, with a search for lower electronic states, 10 runs (111 to 119 atoms): 502 to 1,767 s each on 16 vCPUs (AMD EPYC, Intel Xeon, Intel Xeon 6975P-C).", "r²SCAN+rVV10 relaxation of a molecule in our DFT code, with the learned potential PET-MAD choosing the steps (8 atoms): 15 s on 8 vCPUs (AMD EPYC).", "r²SCAN+rVV10 single point of a molecule in our DFT code, with a search for lower electronic states (8 atoms): 18 s on 8 vCPUs (AMD EPYC).", "r²SCAN+rVV10 search for saddles and their ends in our DFT code, with the learned potential PET-MAD choosing the steps (119 atoms): 20,140 s on 16 vCPUs (Intel Xeon).", "rev-vdW-DF2 single point of a molecule in our DFT code, with a search for lower electronic states (8 atoms): 18 s on 8 vCPUs (AMD EPYC).", "RPBE single point of a molecule in our DFT code, with a search for lower electronic states (8 atoms): 8 s on 8 vCPUs (AMD EPYC).", "HSE06-D3(BJ) single point of a molecule in our DFT code, with a search for lower electronic states (8 atoms): 22 s on 8 vCPUs (AMD EPYC).", "rev-vdW-DF2 single point in our DFT code, with a search for lower electronic states, 2 runs (111 to 119 atoms): 554 to 736 s each on 16 vCPUs (Intel Xeon, Intel Xeon 6975P-C).", "RPBE single point in our DFT code, with a search for lower electronic states, 2 runs (111 to 119 atoms): 548 to 1,176 s each on 16 vCPUs (AMD EPYC 9755, Intel Xeon).", "HSE06-D3(BJ) single point in our DFT code, with a search for lower electronic states (111 atoms): 895 s on 32 vCPUs (Intel Xeon).", "rev-vdW-DF2 single points on 3 structures in our DFT code, with a search for lower electronic states (119 atoms): 946 s on 16 vCPUs (AMD EPYC).", "RPBE single points on 3 structures in our DFT code, with a search for lower electronic states (119 atoms): 929 s on 16 vCPUs (AMD EPYC).", "a run of our DFT code that needed more memory (119 atoms): 2,772 s on 32 vCPUs (AMD EPYC).", "HSE06-D3(BJ) single points on 3 structures in our DFT code, with a search for lower electronic states (119 atoms): 284 s on one H100.", "r²SCAN+rVV10 force constants by finite differences in our DFT code, 4 runs (111 to 119 atoms): 2,584 to 11,011 s each on 16 vCPUs (AMD EPYC, Intel Xeon, Intel Xeon 6975P-C).", "r²SCAN+rVV10 force constants by finite differences in our DFT code (8 atoms): 120 s on 8 vCPUs (AMD EPYC).", "search for the lowest product with the learned potential PET-MAD and D3(BJ) (119 atoms): 461 s on 16 vCPUs (AMD EPYC).", "HSE06-D3(BJ) single point in our DFT code, with a search for lower electronic states (119 atoms): 41 s on one H100."]}